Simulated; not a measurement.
{"material": "amorphous Hf₀.₈Ga₀.₂O₁.₉ on GaN", "family": "amorphous insulators on GaN and silicon carbide", "design": {"channel": "GaN", "host": "Hf", "guest": "Ga", "share": 0.2, "nitrogen": 0}, "what": "one periodic stack of amorphous Hf₀.₈Ga₀.₂O₁.₉ and GaN(0001), with two interfaces", "formula": "Ga128Hf32H18N120O85", "method": "Quenched from the melt with the learned potential PET-MAD, and partly relaxed in r²SCAN with the channel's inner planes held. The barriers use this stack's line-up, HSE06 edges for the channel, and dielectric-dependent PBE0 edges for the vibrating glass. The channel is two mirrored halves, whose backs are capped with hydrogen and face each other across a gap.", "check_against_measurements": {"summary": "Barriers for holes were compared with 18 photoemission values from three groups, mostly of simple oxides on GaN. A change of insulator within one group's values was 0.63 eV off, against 1.03 eV for predicting no change, but among the metal oxides alone it was hardly better than predicting no change. Barriers for electrons failed the same check (1.6 eV off, no better than no change), and oxynitrides, the interface's own dipole and the other properties are unchecked.", "properties": {"barrier for holes": {"bar": "missed, with an error in a change of 0.63 eV, where 0.5 was allowed and predicting no change gives 1.03", "least_change_taken_as_resolved": "0.65 eV"}}, "failed": {"barrier for electrons": "an error in a change of 1.63 eV, against a bar of 0.50 and 1.60 for predicting no change"}}, "known_limit": "Against 12 measured cases on GaN and SiC, ten of this method's conduction edges were within about 0.8 eV, as often high as low. MgO's was about 3 eV too low, and that of an oxide of Al and Ti 1.5 eV too high. So a change in the barrier for electrons between insulators was no better than predicting none.", "caveats": ["By our own rule, a cell is partly crystallised if its cations' strongest Bragg peak is over half a perfect crystal's. Glassy ones have 0.15 to 0.4 of it, and some lie between.", "The hybrid's gaps of these glasses can miss those of real films by about 2 eV either way. Silica's is 9.9 eV against a measured 8.9 (Afanas'ev and Stesmans, 2000), and MgO's barriers on GaN are 2.3 eV for holes and 0.1 for electrons, against a measured 1.2 and 2.8 (Supardan and colleagues, 2019)."], "against_photoemission": "This very pair wasn't compared. In the check's HfO₂ on GaN, the barrier for holes is 0.31 eV above the median of 2 series of measurements (whose values span 1.3 eV). This design may miss by another amount.", "quench_ps": 13.8, "partly_crystallised": false, "strongest_bragg_peak_of_the_cations": 0.406, "barriers_ev": {"electrons": 1.258, "holes": 1.306}, "r2scan_gap_at_one_k_point_ev": 2.429, "largest_force_left_ev_angstrom": 0.198, "structure_from_learned_potential": {"lattice_angstrom": [[9.567, 5.524, 0.0], [-9.567, 5.524, 0.0], [0.0, 0.0, 46.718]], "sites_fractional": [["Ga", 0.998, 0.4907, 0.6007], ["Ga", 0.1717, 0.8286, 0.6], ["Ga", 0.0011, 0.9924, 0.5978], ["Ga", 0.1685, 0.33, 0.5998], ["Ga", 0.3365, 0.6625, 0.6014], ["Ga", 0.3343, 0.1627, 0.6005], ["Ga", 0.5028, 0.497, 0.6009], ["Ga", 0.6707, 0.8304, 0.6024], ["Ga", 0.5071, 0.001, 0.5988], ["Ga", 0.67, 0.3317, 0.5999], ["Ga", 0.8347, 0.6616, 0.6015], ["Ga", 0.8392, 0.1628, 0.5987], ["N", 0.1677, 0.6596, 0.5879], ["N", 0.3364, 0.9979, 0.5864], ["N", 0.1684, 0.1622, 0.5866], ["N", 0.3379, 0.4988, 0.5867], ["N", 0.5039, 0.8293, 0.5874], ["N", 0.501, 0.3298, 0.5874], ["N", 0.6681, 0.6642, 0.5873], ["N", 0.8341, 0.9936, 0.5862], ["N", 0.6734, 0.1673, 0.5861], ["N", 0.8347, 0.4973, 0.5865], ["N", 0.0032, 0.8253, 0.5866], ["N", 0.0035, 0.329, 0.5856], ["Ga", 0.1668, 0.6653, 0.5455], ["Ga", 0.3335, 0.9999, 0.5448], ["Ga", 0.1673, 0.1667, 0.5448], ["Ga", 0.3343, 0.5004, 0.5452], ["Ga", 0.5008, 0.8321, 0.5454], ["Ga", 0.5001, 0.3332, 0.5452], ["Ga", 0.6668, 0.6667, 0.5456], ["Ga", 0.8325, 0.9986, 0.5447], ["Ga", 0.6676, 0.1671, 0.5446], ["Ga", 0.8336, 0.5, 0.5451], ["Ga", 0.0001, 0.8312, 0.5449], ["Ga", 0.0006, 0.3331, 0.5445], ["N", 0.0, 0.5, 0.5313], ["N", 0.1667, 0.8333, 0.5313], ["N", 0.0, 0.0, 0.5313], ["N", 0.1667, 0.3333, 0.5313], ["N", 0.3333, 0.6667, 0.5313], ["N", 0.3333, 0.1667, 0.5313], ["N", 0.5, 0.5, 0.5313], ["N", 0.6667, 0.8333, 0.5313], ["N", 0.5, 0.0, 0.5313], ["N", 0.6667, 0.3333, 0.5313], ["N", 0.8333, 0.6667, 0.5313], ["N", 0.8333, 0.1667, 0.5313], ["Ga", 0.0, 0.5, 0.4894], ["Ga", 0.1667, 0.8333, 0.4894], ["Ga", 0.0, 0.0, 0.4894], ["Ga", 0.1667, 0.3333, 0.4894], ["Ga", 0.3333, 0.6667, 0.4894], ["Ga", 0.3333, 0.1667, 0.4894], ["Ga", 0.5, 0.5, 0.4894], ["Ga", 0.6667, 0.8333, 0.4894], ["Ga", 0.5, 0.0, 0.4894], ["Ga", 0.6667, 0.3333, 0.4894], ["Ga", 0.8333, 0.6667, 0.4894], ["Ga", 0.8333, 0.1667, 0.4894], ["N", 0.1667, 0.6667, 0.4757], ["N", 0.3333, 1.0, 0.4757], ["N", 0.1667, 0.1667, 0.4757], ["N", 0.3333, 0.5, 0.4757], ["N", 0.5, 0.8333, 0.4757], ["N", 0.5, 0.3333, 0.4757], ["N", 0.6667, 0.6667, 0.4757], ["N", 0.8333, 1.0, 0.4757], ["N", 0.6667, 0.1667, 0.4757], ["N", 0.8333, 0.5, 0.4757], ["N", 0.0, 0.8333, 0.4757], ["N", 1.0, 0.3333, 0.4757], ["Ga", 0.1667, 0.6667, 0.4338], ["Ga", 0.3333, 1.0, 0.4338], ["Ga", 0.1667, 0.1667, 0.4338], ["Ga", 0.3333, 0.5, 0.4338], ["Ga", 0.5, 0.8333, 0.4338], ["Ga", 0.5, 0.3333, 0.4338], ["Ga", 0.6667, 0.6667, 0.4338], ["Ga", 0.8333, 1.0, 0.4338], ["Ga", 0.6667, 0.1667, 0.4338], ["Ga", 0.8333, 0.5, 0.4338], ["Ga", 0.0, 0.8333, 0.4338], ["Ga", 1.0, 0.3333, 0.4338], ["N", 0.0, 0.5, 0.4201], ["N", 0.1667, 0.8333, 0.4201], ["N", 0.0, 0.0, 0.4201], ["N", 0.1667, 0.3333, 0.4201], ["N", 0.3333, 0.6667, 0.4201], ["N", 0.3333, 0.1667, 0.4201], ["N", 0.5, 0.5, 0.4201], ["N", 0.6667, 0.8333, 0.4201], ["N", 0.5, 0.0, 0.4201], ["N", 0.6667, 0.3333, 0.4201], ["N", 0.8333, 0.6667, 0.4201], ["N", 0.8333, 0.1667, 0.4201], ["Ga", 0.0, 0.5, 0.3782], ["Ga", 0.1667, 0.8333, 0.3782], ["Ga", 0.0, 0.0, 0.3782], ["Ga", 0.1667, 0.3333, 0.3782], ["Ga", 0.3333, 0.6667, 0.3782], ["Ga", 0.3333, 0.1667, 0.3782], ["Ga", 0.5, 0.5, 0.3782], ["Ga", 0.6667, 0.8333, 0.3782], ["Ga", 0.5, 0.0, 0.3782], ["Ga", 0.6667, 0.3333, 0.3782], ["Ga", 0.8333, 0.6667, 0.3782], ["Ga", 0.8333, 0.1667, 0.3782], ["N", 0.1667, 0.6667, 0.3645], ["N", 0.3333, 1.0, 0.3645], ["N", 0.1667, 0.1667, 0.3645], ["N", 0.3333, 0.5, 0.3645], ["N", 0.5, 0.8333, 0.3645], ["N", 0.5, 0.3333, 0.3645], ["N", 0.6667, 0.6667, 0.3645], ["N", 0.8333, 1.0, 0.3645], ["N", 0.6667, 0.1667, 0.3645], ["N", 0.8333, 0.5, 0.3645], ["N", 0.0, 0.8333, 0.3645], ["N", 1.0, 0.3333, 0.3645], ["H", 0.3333, 1.0, 0.3427], ["H", 0.1667, 0.1667, 0.3427], ["H", 0.3333, 0.5, 0.3427], ["H", 0.5, 0.8333, 0.3427], ["H", 0.6667, 0.6667, 0.3427], ["H", 0.6667, 0.1667, 0.3427], ["H", 0.8333, 0.5, 0.3427], ["H", 0.0, 0.8333, 0.3427], ["H", 1.0, 0.3333, 0.3427], ["Ga", 0.9959, 0.4986, 0.0017], ["Ga", 0.1647, 0.8316, 0.0007], ["Ga", 0.9924, 0.9961, 0.9995], ["Ga", 0.1641, 0.3327, 0.0008], ["Ga", 0.3304, 0.6682, 0.0024], ["Ga", 0.3268, 0.1638, 0.999], ["Ga", 0.4926, 0.4966, 0.0005], ["Ga", 0.662, 0.8338, 0.0004], ["Ga", 0.4965, 0.999, 0.0015], ["Ga", 0.6646, 0.3331, 0.9992], ["Ga", 0.8236, 0.6646, 0.9991], ["Ga", 0.8281, 0.1695, 0.9986], ["N", 0.1616, 0.6657, 0.0149], ["N", 0.3297, 0.0004, 0.014], ["N", 0.1601, 0.1635, 0.0134], ["N", 0.3294, 0.4999, 0.0146], ["N", 0.4974, 0.8326, 0.015], ["N", 0.4955, 0.329, 0.0132], ["N", 0.659, 0.6654, 0.014], ["N", 0.83, 0.0031, 0.0132], ["N", 0.6632, 0.1679, 0.0139], ["N", 0.8296, 0.5016, 0.0136], ["N", 0.9943, 0.829, 0.0131], ["N", 0.996, 0.3303, 0.0138], ["Ga", 0.1659, 0.6668, 0.0562], ["Ga", 0.3331, 0.0006, 0.0556], ["Ga", 0.166, 0.166, 0.0553], ["Ga", 0.3333, 0.4999, 0.056], ["Ga", 0.5003, 0.8334, 0.0562], ["Ga", 0.4996, 0.3323, 0.0551], ["Ga", 0.6658, 0.6666, 0.0555], ["Ga", 0.8333, 0.0011, 0.0551], ["Ga", 0.6668, 0.1674, 0.0554], ["Ga", 0.8325, 0.5005, 0.0554], ["Ga", 0.999, 0.8324, 0.0551], ["Ga", 0.9993, 0.3322, 0.0556], ["N", 0.0, 0.5, 0.0693], ["N", 0.1667, 0.8333, 0.0693], ["N", 0.0, 0.0, 0.0693], ["N", 0.1667, 0.3333, 0.0693], ["N", 0.3333, 0.6667, 0.0693], ["N", 0.3333, 0.1667, 0.0693], ["N", 0.5, 0.5, 0.0693], ["N", 0.6667, 0.8333, 0.0693], ["N", 0.5, 0.0, 0.0693], ["N", 0.6667, 0.3333, 0.0693], ["N", 0.8333, 0.6667, 0.0693], ["N", 0.8333, 0.1667, 0.0693], ["Ga", 0.0, 0.5, 0.1112], ["Ga", 0.1667, 0.8333, 0.1112], ["Ga", 0.0, 0.0, 0.1112], ["Ga", 0.1667, 0.3333, 0.1112], ["Ga", 0.3333, 0.6667, 0.1112], ["Ga", 0.3333, 0.1667, 0.1112], ["Ga", 0.5, 0.5, 0.1112], ["Ga", 0.6667, 0.8333, 0.1112], ["Ga", 0.5, 0.0, 0.1112], ["Ga", 0.6667, 0.3333, 0.1112], ["Ga", 0.8333, 0.6667, 0.1112], ["Ga", 0.8333, 0.1667, 0.1112], ["N", 0.1667, 0.6667, 0.1249], ["N", 0.3333, 1.0, 0.1249], ["N", 0.1667, 0.1667, 0.1249], ["N", 0.3333, 0.5, 0.1249], ["N", 0.5, 0.8333, 0.1249], ["N", 0.5, 0.3333, 0.1249], ["N", 0.6667, 0.6667, 0.1249], ["N", 0.8333, 1.0, 0.1249], ["N", 0.6667, 0.1667, 0.1249], ["N", 0.8333, 0.5, 0.1249], ["N", 0.0, 0.8333, 0.1249], ["N", 1.0, 0.3333, 0.1249], ["Ga", 0.1667, 0.6667, 0.1668], ["Ga", 0.3333, 1.0, 0.1668], ["Ga", 0.1667, 0.1667, 0.1668], ["Ga", 0.3333, 0.5, 0.1668], ["Ga", 0.5, 0.8333, 0.1668], ["Ga", 0.5, 0.3333, 0.1668], ["Ga", 0.6667, 0.6667, 0.1668], ["Ga", 0.8333, 1.0, 0.1668], ["Ga", 0.6667, 0.1667, 0.1668], ["Ga", 0.8333, 0.5, 0.1668], ["Ga", 0.0, 0.8333, 0.1668], ["Ga", 1.0, 0.3333, 0.1668], ["N", 0.0, 0.5, 0.1805], ["N", 0.1667, 0.8333, 0.1805], ["N", 0.0, 0.0, 0.1805], ["N", 0.1667, 0.3333, 0.1805], ["N", 0.3333, 0.6667, 0.1805], ["N", 0.3333, 0.1667, 0.1805], ["N", 0.5, 0.5, 0.1805], ["N", 0.6667, 0.8333, 0.1805], ["N", 0.5, 0.0, 0.1805], ["N", 0.6667, 0.3333, 0.1805], ["N", 0.8333, 0.6667, 0.1805], ["N", 0.8333, 0.1667, 0.1805], ["Ga", 0.0, 0.5, 0.2224], ["Ga", 0.1667, 0.8333, 0.2224], ["Ga", 0.0, 0.0, 0.2224], ["Ga", 0.1667, 0.3333, 0.2224], ["Ga", 0.3333, 0.6667, 0.2224], ["Ga", 0.3333, 0.1667, 0.2224], ["Ga", 0.5, 0.5, 0.2224], ["Ga", 0.6667, 0.8333, 0.2224], ["Ga", 0.5, 0.0, 0.2224], ["Ga", 0.6667, 0.3333, 0.2224], ["Ga", 0.8333, 0.6667, 0.2224], ["Ga", 0.8333, 0.1667, 0.2224], ["N", 0.1667, 0.6667, 0.2361], ["N", 0.3333, 1.0, 0.2361], ["N", 0.1667, 0.1667, 0.2361], ["N", 0.3333, 0.5, 0.2361], ["N", 0.5, 0.8333, 0.2361], ["N", 0.5, 0.3333, 0.2361], ["N", 0.6667, 0.6667, 0.2361], ["N", 0.8333, 1.0, 0.2361], ["N", 0.6667, 0.1667, 0.2361], ["N", 0.8333, 0.5, 0.2361], ["N", 0.0, 0.8333, 0.2361], ["N", 1.0, 0.3333, 0.2361], ["H", 0.3333, 1.0, 0.2579], ["H", 0.1667, 0.1667, 0.2579], ["H", 0.3333, 0.5, 0.2579], ["H", 0.5, 0.8333, 0.2579], ["H", 0.6667, 0.6667, 0.2579], ["H", 0.6667, 0.1667, 0.2579], ["H", 0.8333, 0.5, 0.2579], ["H", 0.0, 0.8333, 0.2579], ["H", 1.0, 0.3333, 0.2579], ["O", 0.0802, 0.848, 0.6977], ["Hf", 0.8973, 0.8668, 0.8267], ["O", 0.0625, 0.0862, 0.6829], ["O", 0.7013, 0.2461, 0.9023], ["O", 0.5402, 0.9544, 0.9128], ["Hf", 0.8471, 0.3624, 0.931], ["O", 0.7767, 0.5102, 0.9103], ["Hf", 0.7989, 0.8173, 0.9323], ["O", 0.2539, 0.1009, 0.7261], ["O", 0.287, 0.1495, 0.9596], ["Hf", 0.3225, 0.4835, 0.6645], ["O", 0.5002, 0.8975, 0.8558], ["O", 0.0701, 0.3223, 0.8563], ["O", 0.3571, 0.3289, 0.6861], ["Hf", 0.6593, 0.0904, 0.7169], ["Hf", 0.468, 0.7396, 0.7213], ["Hf", 0.1248, 0.2178, 0.8263], ["O", 0.976, 0.9578, 0.9605], ["O", 0.9205, 0.7475, 0.7964], ["Hf", 0.9923, 0.6436, 0.778], ["O", 0.4775, 0.4624, 0.9617], ["O", 0.865, 0.4492, 0.7954], ["O", 0.8613, 0.6207, 0.7376], ["Hf", 0.1733, 0.5121, 0.9397], ["O", 0.5044, 0.3855, 0.9141], ["O", 0.2759, 0.7398, 0.6994], ["Ga", 0.7732, 0.3446, 0.8284], ["Hf", 0.8186, 0.2958, 0.6618], ["Hf", 0.317, 0.3176, 0.9333], ["O", 0.178, 0.1323, 0.9084], ["Hf", 0.3845, 0.8579, 0.6619], ["O", 0.184, 0.4505, 0.696], ["O", 0.4958, 0.6361, 0.6894], ["O", 0.729, 0.294, 0.7413], ["Ga", 0.9186, 0.7961, 0.7193], ["O", 0.2715, 0.9379, 0.8464], ["O", 0.5452, 0.9148, 0.6929], ["O", 0.6571, 0.3105, 0.64], ["O", 0.9985, 0.9703, 0.6372], ["O", 0.19, 0.3501, 0.638], ["O", 0.2844, 0.6754, 0.91], ["O", 0.7012, 0.8331, 0.6427], ["O", 0.9607, 0.9368, 0.7472], ["O", 0.8453, 0.147, 0.6385], ["O", 0.503, 0.4938, 0.6417], ["O", 0.6506, 0.4696, 0.6904], ["Hf", 0.9219, 0.1405, 0.8848], ["Hf", 0.9524, 0.6431, 0.8836], ["Ga", 0.6721, 0.0087, 0.9429], ["O", 0.0397, 0.307, 0.7946], ["O", 0.7906, 0.0977, 0.7501], ["O", 0.2585, 0.2818, 0.7875], ["Hf", 0.6189, 0.3797, 0.8793], ["O", 0.7471, 0.178, 0.8074], ["Ga", 0.7981, 0.936, 0.7591], ["O", 0.188, 0.7153, 0.7988], ["O", 0.816, 0.9973, 0.9145], ["O", 0.519, 1.0, 0.6374], ["O", 0.9471, 0.7777, 0.8566], ["O", 0.9556, 0.4389, 0.6379], ["O", 0.4389, 0.9178, 0.7416], ["O", 0.6421, 0.8077, 0.7414], ["Hf", 0.1598, 0.9815, 0.6617], ["Hf", 0.1925, 0.4003, 0.7646], ["O", 0.1301, 0.2387, 0.7394], ["O", 0.0578, 0.0332, 0.8036], ["Hf", 0.1691, 0.5055, 0.8778], ["O", 0.0011, 0.4794, 0.9625], ["O", 0.3479, 0.013, 0.6838], ["O", 0.3455, 0.6693, 0.6422], ["O", 0.8191, 0.1347, 0.691], ["Ga", 0.6424, 0.4855, 0.9426], ["O", 0.9782, 0.2948, 0.9128], ["Hf", 0.5017, 0.2747, 0.6691], ["O", 0.6072, 0.2399, 0.8465], ["Hf", 0.3477, 0.8459, 0.934], ["O", 0.7796, 0.932, 0.7979], ["O", 0.8242, 0.4752, 0.858], ["O", 0.1199, 0.6451, 0.8593], ["Hf", 0.6561, 0.9722, 0.8239], ["O", 0.0264, 0.5307, 0.9086], ["O", 0.3224, 0.5899, 0.748], ["Ga", 0.765, 0.4473, 0.7172], ["O", 0.6961, 0.817, 0.8442], ["O", 0.4639, 0.8801, 0.8037], ["O", 0.6258, 0.2165, 0.6904], ["O", 0.253, 0.9688, 0.7687], ["O", 0.9901, 0.0522, 0.8539], ["Hf", 0.8635, 0.0023, 0.6647], ["O", 0.7998, 0.1808, 0.9589], ["Hf", 0.1618, 0.0882, 0.7659], ["Hf", 0.2592, 0.9156, 0.7228], ["O", 0.4457, 0.1679, 0.8855], ["O", 0.1915, 0.8484, 0.9611], ["O", 0.7732, 0.6574, 0.9603], ["O", 0.1911, 0.3586, 0.9613], ["O", 0.5732, 0.5115, 0.8593], ["O", 0.2563, 0.9276, 0.9081], ["O", 0.3477, 0.617, 0.8546], ["O", 0.6935, 0.3636, 0.9599], ["Hf", 0.1348, 0.9663, 0.9365], ["O", 0.2, 0.845, 0.6401], ["O", 0.8092, 0.6448, 0.64], ["O", 0.6369, 0.702, 0.9067], ["O", 0.7548, 0.0993, 0.8608], ["O", 0.3113, 0.6745, 0.9632], ["O", 0.6765, 0.8587, 0.9611], ["Hf", 0.5504, 0.6676, 0.869], ["O", 0.0331, 0.4438, 0.7508], ["O", 0.3303, 0.154, 0.6411], ["O", 0.1334, 0.7229, 0.7435], ["O", 0.812, 0.8183, 0.6913], ["O", 0.5006, 0.9803, 0.9629], ["O", 0.2607, 0.4364, 0.9085], ["Ga", 0.1984, 0.2138, 0.7057], ["Hf", 0.1052, 0.5562, 0.7136], ["Hf", 0.2997, 0.7816, 0.8382], ["O", 0.912, 0.4504, 0.6953], ["Hf", 0.5689, 0.0798, 0.8789], ["O", 0.2775, 0.2238, 0.8476], ["Hf", 0.6751, 0.6474, 0.6661], ["Hf", 0.8597, 0.2803, 0.7721], ["O", 0.9663, 0.8084, 0.914], ["Hf", 0.2537, 0.0701, 0.8725], ["Ga", 0.335, 0.8581, 0.7765]]}, "structure_after_r2scan": {"lattice_angstrom": [[9.567, 5.524, 0.0], [-9.567, 5.524, 0.0], [0.0, 0.0, 46.718]], "sites_fractional": [["Ga", 0.9977, 0.4921, 0.6012], ["Ga", 0.1728, 0.8315, 0.6003], ["Ga", 0.0022, 0.9952, 0.5978], ["Ga", 0.1701, 0.3336, 0.6006], ["Ga", 0.3377, 0.6658, 0.6017], ["Ga", 0.3362, 0.1662, 0.6004], ["Ga", 0.5042, 0.5019, 0.6008], ["Ga", 0.6724, 0.8326, 0.6027], ["Ga", 0.5077, 0.0035, 0.5984], ["Ga", 0.67, 0.3332, 0.6008], ["Ga", 0.8358, 0.6637, 0.6016], ["Ga", 0.8397, 0.1648, 0.599], ["N", 0.168, 0.6618, 0.5883], ["N", 0.3371, 0.0004, 0.5863], ["N", 0.1698, 0.1659, 0.5868], ["N", 0.3384, 0.5019, 0.5869], ["N", 0.5052, 0.8318, 0.5875], ["N", 0.5028, 0.3336, 0.5877], ["N", 0.6703, 0.6674, 0.5872], ["N", 0.8351, 0.996, 0.5863], ["N", 0.6746, 0.1703, 0.5862], ["N", 0.8345, 0.4983, 0.5868], ["N", 0.0045, 0.828, 0.5867], ["N", 0.0045, 0.331, 0.5859], ["Ga", 0.1667, 0.6655, 0.5457], ["Ga", 0.3335, 0.0002, 0.5448], ["Ga", 0.1674, 0.1674, 0.545], ["Ga", 0.3342, 0.5006, 0.5453], ["Ga", 0.501, 0.8323, 0.5455], ["Ga", 0.5006, 0.3337, 0.5454], ["Ga", 0.6672, 0.6672, 0.5455], ["Ga", 0.8326, 0.9989, 0.5448], ["Ga", 0.6681, 0.1679, 0.5447], ["Ga", 0.8334, 0.5, 0.5453], ["Ga", 0.0002, 0.8315, 0.545], ["Ga", 0.0008, 0.3333, 0.5448], ["N", 0.0, 0.5, 0.5313], ["N", 0.1667, 0.8333, 0.5313], ["N", 0.0, 0.0, 0.5313], ["N", 0.1667, 0.3333, 0.5313], ["N", 0.3333, 0.6667, 0.5313], ["N", 0.3333, 0.1667, 0.5313], ["N", 0.5, 0.5, 0.5313], ["N", 0.6667, 0.8333, 0.5313], ["N", 0.5, 0.0, 0.5313], ["N", 0.6667, 0.3333, 0.5313], ["N", 0.8333, 0.6667, 0.5313], ["N", 0.8333, 0.1667, 0.5313], ["Ga", 0.0, 0.5, 0.4894], ["Ga", 0.1667, 0.8333, 0.4894], ["Ga", 0.0, 0.0, 0.4894], ["Ga", 0.1667, 0.3333, 0.4894], ["Ga", 0.3333, 0.6667, 0.4894], ["Ga", 0.3333, 0.1667, 0.4894], ["Ga", 0.5, 0.5, 0.4894], ["Ga", 0.6667, 0.8333, 0.4894], ["Ga", 0.5, 0.0, 0.4894], ["Ga", 0.6667, 0.3333, 0.4894], ["Ga", 0.8333, 0.6667, 0.4894], ["Ga", 0.8333, 0.1667, 0.4894], ["N", 0.1667, 0.6667, 0.4757], ["N", 0.3333, 1.0, 0.4757], ["N", 0.1667, 0.1667, 0.4757], ["N", 0.3333, 0.5, 0.4757], ["N", 0.5, 0.8333, 0.4757], ["N", 0.5, 0.3333, 0.4757], ["N", 0.6667, 0.6667, 0.4757], ["N", 0.8333, 1.0, 0.4757], ["N", 0.6667, 0.1667, 0.4757], ["N", 0.8333, 0.5, 0.4757], ["N", 0.0, 0.8333, 0.4757], ["N", 1.0, 0.3333, 0.4757], ["Ga", 0.1667, 0.6667, 0.4338], ["Ga", 0.3333, 1.0, 0.4338], ["Ga", 0.1667, 0.1667, 0.4338], ["Ga", 0.3333, 0.5, 0.4338], ["Ga", 0.5, 0.8333, 0.4338], ["Ga", 0.5, 0.3333, 0.4338], ["Ga", 0.6667, 0.6667, 0.4338], ["Ga", 0.8333, 1.0, 0.4338], ["Ga", 0.6667, 0.1667, 0.4338], ["Ga", 0.8333, 0.5, 0.4338], ["Ga", 0.0, 0.8333, 0.4338], ["Ga", 1.0, 0.3333, 0.4338], ["N", 0.0, 0.5, 0.4201], ["N", 0.1667, 0.8333, 0.4201], ["N", 0.0, 0.0, 0.4201], ["N", 0.1667, 0.3333, 0.4201], ["N", 0.3333, 0.6667, 0.4201], ["N", 0.3333, 0.1667, 0.4201], ["N", 0.5, 0.5, 0.4201], ["N", 0.6667, 0.8333, 0.4201], ["N", 0.5, 0.0, 0.4201], ["N", 0.6667, 0.3333, 0.4201], ["N", 0.8333, 0.6667, 0.4201], ["N", 0.8333, 0.1667, 0.4201], ["Ga", 0.0, 0.5, 0.3782], ["Ga", 0.1667, 0.8333, 0.3782], ["Ga", 0.0, 0.0, 0.3782], ["Ga", 0.1667, 0.3333, 0.3782], ["Ga", 0.3333, 0.6667, 0.3782], ["Ga", 0.3333, 0.1667, 0.3782], ["Ga", 0.5, 0.5, 0.3782], ["Ga", 0.6667, 0.8333, 0.3782], ["Ga", 0.5, 0.0, 0.3782], ["Ga", 0.6667, 0.3333, 0.3782], ["Ga", 0.8333, 0.6667, 0.3782], ["Ga", 0.8333, 0.1667, 0.3782], ["N", 0.1667, 0.6667, 0.3645], ["N", 0.3333, 1.0, 0.3645], ["N", 0.1667, 0.1667, 0.3645], ["N", 0.3333, 0.5, 0.3645], ["N", 0.5, 0.8333, 0.3645], ["N", 0.5, 0.3333, 0.3645], ["N", 0.6667, 0.6667, 0.3645], ["N", 0.8333, 1.0, 0.3645], ["N", 0.6667, 0.1667, 0.3645], ["N", 0.8333, 0.5, 0.3645], ["N", 0.0, 0.8333, 0.3645], ["N", 1.0, 0.3333, 0.3645], ["H", 0.3333, 1.0, 0.3427], ["H", 0.1667, 0.1667, 0.3427], ["H", 0.3333, 0.5, 0.3427], ["H", 0.5, 0.8333, 0.3427], ["H", 0.6667, 0.6667, 0.3427], ["H", 0.6667, 0.1667, 0.3427], ["H", 0.8333, 0.5, 0.3427], ["H", 0.0, 0.8333, 0.3427], ["H", 1.0, 0.3333, 0.3427], ["Ga", 0.9967, 0.5011, 0.0011], ["Ga", 0.1659, 0.8337, 0.0008], ["Ga", 0.9939, 0.9991, 0.9996], ["Ga", 0.1653, 0.3346, 0.0007], ["Ga", 0.3307, 0.6697, 0.0022], ["Ga", 0.3285, 0.1663, 0.9991], ["Ga", 0.4935, 0.4992, 0.0004], ["Ga", 0.6627, 0.8368, 0.9999], ["Ga", 0.4973, 0.0012, 0.0014], ["Ga", 0.6654, 0.3361, 0.9989], ["Ga", 0.8249, 0.668, 0.9991], ["Ga", 0.8284, 0.172, 0.9978], ["N", 0.1621, 0.6673, 0.0148], ["N", 0.3307, 0.0025, 0.014], ["N", 0.1617, 0.1659, 0.0133], ["N", 0.33, 0.5017, 0.0145], ["N", 0.4979, 0.8345, 0.0148], ["N", 0.4967, 0.3316, 0.0132], ["N", 0.6602, 0.6686, 0.0138], ["N", 0.8309, 0.0055, 0.0128], ["N", 0.6641, 0.1705, 0.0136], ["N", 0.8308, 0.5042, 0.0133], ["N", 0.9958, 0.8319, 0.013], ["N", 0.9966, 0.3325, 0.0133], ["Ga", 0.1658, 0.6668, 0.0561], ["Ga", 0.3333, 0.0009, 0.0556], ["Ga", 0.1661, 0.1664, 0.0553], ["Ga", 0.3333, 0.5002, 0.0559], ["Ga", 0.5003, 0.8335, 0.056], ["Ga", 0.4998, 0.3325, 0.0551], ["Ga", 0.6658, 0.6671, 0.0554], ["Ga", 0.8332, 0.0014, 0.0549], ["Ga", 0.6669, 0.1677, 0.0553], ["Ga", 0.8328, 0.5008, 0.0552], ["Ga", 0.9991, 0.8327, 0.0551], ["Ga", 0.9992, 0.3324, 0.0553], ["N", 0.0, 0.5, 0.0693], ["N", 0.1667, 0.8333, 0.0693], ["N", 0.0, 0.0, 0.0693], ["N", 0.1667, 0.3333, 0.0693], ["N", 0.3333, 0.6667, 0.0693], ["N", 0.3333, 0.1667, 0.0693], ["N", 0.5, 0.5, 0.0693], ["N", 0.6667, 0.8333, 0.0693], ["N", 0.5, 0.0, 0.0693], ["N", 0.6667, 0.3333, 0.0693], ["N", 0.8333, 0.6667, 0.0693], ["N", 0.8333, 0.1667, 0.0693], ["Ga", 0.0, 0.5, 0.1112], ["Ga", 0.1667, 0.8333, 0.1112], ["Ga", 0.0, 0.0, 0.1112], ["Ga", 0.1667, 0.3333, 0.1112], ["Ga", 0.3333, 0.6667, 0.1112], ["Ga", 0.3333, 0.1667, 0.1112], ["Ga", 0.5, 0.5, 0.1112], ["Ga", 0.6667, 0.8333, 0.1112], ["Ga", 0.5, 0.0, 0.1112], ["Ga", 0.6667, 0.3333, 0.1112], ["Ga", 0.8333, 0.6667, 0.1112], ["Ga", 0.8333, 0.1667, 0.1112], ["N", 0.1667, 0.6667, 0.1249], ["N", 0.3333, 1.0, 0.1249], ["N", 0.1667, 0.1667, 0.1249], ["N", 0.3333, 0.5, 0.1249], ["N", 0.5, 0.8333, 0.1249], ["N", 0.5, 0.3333, 0.1249], ["N", 0.6667, 0.6667, 0.1249], ["N", 0.8333, 1.0, 0.1249], ["N", 0.6667, 0.1667, 0.1249], ["N", 0.8333, 0.5, 0.1249], ["N", 0.0, 0.8333, 0.1249], ["N", 1.0, 0.3333, 0.1249], ["Ga", 0.1667, 0.6667, 0.1668], ["Ga", 0.3333, 1.0, 0.1668], ["Ga", 0.1667, 0.1667, 0.1668], ["Ga", 0.3333, 0.5, 0.1668], ["Ga", 0.5, 0.8333, 0.1668], ["Ga", 0.5, 0.3333, 0.1668], ["Ga", 0.6667, 0.6667, 0.1668], ["Ga", 0.8333, 1.0, 0.1668], ["Ga", 0.6667, 0.1667, 0.1668], ["Ga", 0.8333, 0.5, 0.1668], ["Ga", 0.0, 0.8333, 0.1668], ["Ga", 1.0, 0.3333, 0.1668], ["N", 0.0, 0.5, 0.1805], ["N", 0.1667, 0.8333, 0.1805], ["N", 0.0, 0.0, 0.1805], ["N", 0.1667, 0.3333, 0.1805], ["N", 0.3333, 0.6667, 0.1805], ["N", 0.3333, 0.1667, 0.1805], ["N", 0.5, 0.5, 0.1805], ["N", 0.6667, 0.8333, 0.1805], ["N", 0.5, 0.0, 0.1805], ["N", 0.6667, 0.3333, 0.1805], ["N", 0.8333, 0.6667, 0.1805], ["N", 0.8333, 0.1667, 0.1805], ["Ga", 0.0, 0.5, 0.2224], ["Ga", 0.1667, 0.8333, 0.2224], ["Ga", 0.0, 0.0, 0.2224], ["Ga", 0.1667, 0.3333, 0.2224], ["Ga", 0.3333, 0.6667, 0.2224], ["Ga", 0.3333, 0.1667, 0.2224], ["Ga", 0.5, 0.5, 0.2224], ["Ga", 0.6667, 0.8333, 0.2224], ["Ga", 0.5, 0.0, 0.2224], ["Ga", 0.6667, 0.3333, 0.2224], ["Ga", 0.8333, 0.6667, 0.2224], ["Ga", 0.8333, 0.1667, 0.2224], ["N", 0.1667, 0.6667, 0.2361], ["N", 0.3333, 1.0, 0.2361], ["N", 0.1667, 0.1667, 0.2361], ["N", 0.3333, 0.5, 0.2361], ["N", 0.5, 0.8333, 0.2361], ["N", 0.5, 0.3333, 0.2361], ["N", 0.6667, 0.6667, 0.2361], ["N", 0.8333, 1.0, 0.2361], ["N", 0.6667, 0.1667, 0.2361], ["N", 0.8333, 0.5, 0.2361], ["N", 0.0, 0.8333, 0.2361], ["N", 1.0, 0.3333, 0.2361], ["H", 0.3333, 1.0, 0.2579], ["H", 0.1667, 0.1667, 0.2579], ["H", 0.3333, 0.5, 0.2579], ["H", 0.5, 0.8333, 0.2579], ["H", 0.6667, 0.6667, 0.2579], ["H", 0.6667, 0.1667, 0.2579], ["H", 0.8333, 0.5, 0.2579], ["H", 0.0, 0.8333, 0.2579], ["H", 1.0, 0.3333, 0.2579], ["O", 0.095, 0.8589, 0.6976], ["Hf", 0.9292, 0.8873, 0.8275], ["O", 0.0665, 0.0916, 0.6834], ["O", 0.7018, 0.2522, 0.9014], ["O", 0.5381, 0.964, 0.9117], ["Hf", 0.8434, 0.3739, 0.9301], ["O", 0.7846, 0.5217, 0.9106], ["Hf", 0.8041, 0.8299, 0.9323], ["O", 0.2648, 0.1151, 0.7259], ["O", 0.2915, 0.1539, 0.9596], ["Hf", 0.3305, 0.4935, 0.6649], ["O", 0.5368, 0.8802, 0.8563], ["O", 0.0795, 0.3379, 0.8569], ["O", 0.362, 0.3351, 0.6855], ["Hf", 0.6755, 0.0907, 0.7193], ["Hf", 0.4767, 0.7551, 0.7203], ["Hf", 0.1326, 0.2346, 0.8263], ["O", 0.9811, 0.966, 0.9603], ["O", 0.9516, 0.7638, 0.7985], ["Hf", 0.0231, 0.6628, 0.7792], ["O", 0.4801, 0.4693, 0.9616], ["O", 0.8876, 0.4714, 0.7967], ["O", 0.8766, 0.6289, 0.7368], ["Hf", 0.1719, 0.5088, 0.9394], ["O", 0.5108, 0.3968, 0.9142], ["O", 0.2893, 0.7576, 0.7005], ["Ga", 0.7915, 0.368, 0.8293], ["Hf", 0.8187, 0.2952, 0.6625], ["Hf", 0.3222, 0.3217, 0.9325], ["O", 0.1878, 0.1338, 0.9078], ["Hf", 0.3912, 0.8673, 0.6617], ["O", 0.1998, 0.4782, 0.6977], ["O", 0.5058, 0.6454, 0.6903], ["O", 0.7447, 0.3064, 0.7428], ["Ga", 0.9329, 0.8048, 0.7191], ["O", 0.359, 0.9672, 0.8531], ["O", 0.5496, 0.9274, 0.6917], ["O", 0.6545, 0.3095, 0.6411], ["O", 0.0033, 0.9776, 0.6372], ["O", 0.1942, 0.3614, 0.6387], ["O", 0.2952, 0.6772, 0.9099], ["O", 0.7055, 0.8367, 0.6428], ["O", 0.9772, 0.9475, 0.7467], ["O", 0.8452, 0.1481, 0.6388], ["O", 0.5077, 0.5141, 0.6411], ["O", 0.6524, 0.4688, 0.6911], ["Hf", 0.9246, 0.1602, 0.8848], ["Hf", 0.9784, 0.6691, 0.8838], ["Ga", 0.6711, 0.017, 0.9419], ["O", 0.0648, 0.3364, 0.7946], ["O", 0.8259, 0.1264, 0.7516], ["O", 0.2754, 0.301, 0.7874], ["Hf", 0.6252, 0.3922, 0.8796], ["O", 0.7761, 0.1991, 0.8089], ["Ga", 0.8216, 0.9584, 0.7586], ["O", 0.2238, 0.7465, 0.7989], ["O", 0.8234, 0.0105, 0.9138], ["O", 0.5208, 0.0092, 0.6369], ["O", 0.0461, 0.862, 0.858], ["O", 0.9522, 0.4389, 0.6382], ["O", 0.4566, 0.9429, 0.742], ["O", 0.6645, 0.8714, 0.7363], ["Hf", 0.1644, 0.9906, 0.6614], ["Hf", 0.2163, 0.4233, 0.7641], ["O", 0.1453, 0.257, 0.7395], ["O", 0.0686, 0.0529, 0.8023], ["Hf", 0.1834, 0.5221, 0.8776], ["O", 0.0019, 0.4841, 0.9617], ["O", 0.3598, 0.0335, 0.6835], ["O", 0.3502, 0.6788, 0.6425], ["O", 0.8288, 0.1371, 0.6917], ["Ga", 0.6473, 0.4981, 0.9425], ["O", 0.9833, 0.3129, 0.9135], ["Hf", 0.501, 0.2623, 0.6712], ["O", 0.6239, 0.2629, 0.8462], ["Hf", 0.3488, 0.8461, 0.9343], ["O", 0.7943, 0.935, 0.7969], ["O", 0.8421, 0.5115, 0.8573], ["O", 0.1466, 0.6711, 0.8588], ["Hf", 0.6917, 0.9893, 0.825], ["O", 0.0342, 0.5494, 0.907], ["O", 0.3589, 0.6134, 0.751], ["Ga", 0.7703, 0.4517, 0.7178], ["O", 0.7326, 0.822, 0.8443], ["O", 0.4998, 0.9147, 0.8049], ["O", 0.6363, 0.2177, 0.6926], ["O", 0.2781, 0.9966, 0.7697], ["O", 0.9717, 0.0741, 0.8495], ["Hf", 0.8659, 0.0044, 0.6651], ["O", 0.7977, 0.1867, 0.9583], ["Hf", 0.1815, 0.1109, 0.7662], ["Hf", 0.2748, 0.9343, 0.7234], ["O", 0.4502, 0.1812, 0.8854], ["O", 0.1936, 0.8519, 0.9613], ["O", 0.7778, 0.6686, 0.9602], ["O", 0.1935, 0.36, 0.9611], ["O", 0.5788, 0.5239, 0.8595], ["O", 0.2514, 0.9214, 0.9082], ["O", 0.3565, 0.618, 0.8526], ["O", 0.6942, 0.3721, 0.9598], ["Hf", 0.1398, 0.9728, 0.937], ["O", 0.2037, 0.8525, 0.6404], ["O", 0.8137, 0.6484, 0.6401], ["O", 0.6459, 0.7139, 0.9062], ["O", 0.7568, 0.1158, 0.8618], ["O", 0.3085, 0.6736, 0.9631], ["O", 0.6787, 0.8679, 0.9605], ["Hf", 0.5685, 0.6899, 0.868], ["O", 0.0564, 0.4727, 0.7514], ["O", 0.3337, 0.1601, 0.6408], ["O", 0.1467, 0.7453, 0.7435], ["O", 0.8216, 0.821, 0.6912], ["O", 0.4998, 0.9816, 0.9627], ["O", 0.2603, 0.4349, 0.908], ["Ga", 0.2032, 0.2223, 0.7055], ["Hf", 0.107, 0.5747, 0.7131], ["Hf", 0.3353, 0.79, 0.8382], ["O", 0.9166, 0.4552, 0.6952], ["Hf", 0.5607, 0.0819, 0.8766], ["O", 0.2659, 0.2041, 0.847], ["Hf", 0.6804, 0.6486, 0.6666], ["Hf", 0.8814, 0.3034, 0.7732], ["O", 0.9674, 0.8159, 0.9134], ["Hf", 0.2534, 0.057, 0.8725], ["Ga", 0.372, 0.9005, 0.7786]]}, "definitions": "The barrier for holes is the channel's valence edge less the insulator's, and that for electrons is the insulator's conduction edge less the channel's. By our own rule, the glass's valence edge passes over one filled level for every 20 anions, which in oxides usually puts it 0.2 to 0.7 eV under the highest, and with nitrogen can put it further. Its conduction edge passes over up to as many empty levels that are spread over fewer than ten atoms.", "run_times": ["r²SCAN and HSE06 on the channel's crystal (4 atoms): 11 s on 16 vCPUs (Intel Xeon).", "melt, quench and vibrations of the glass with PET-MAD, 6 runs (116 atoms): 2,748 to 3,529 s each on 4 vCPUs (AMD EPYC).", "r²SCAN relaxation of the glass in the DFT code, 6 runs (116 atoms): 183 to 1,103 s each on 16 vCPUs (AMD EPYC).", "levels of the glass in the DFT code, once with HSE06 and twice with dielectric-dependent PBE0, 6 runs (116 atoms): 951 to 1,694 s each on 16 vCPUs (AMD EPYC).", "melt and quench of the insulator on the channel with PET-MAD, 10 runs (293 atoms): 785 to 4,242 s each on 16 vCPUs (AMD EPYC, Intel Xeon).", "r²SCAN relaxation of the stack in the DFT code, 10 runs (383 atoms): 478 to 972 s each on 16 vCPUs (AMD EPYC)."]}